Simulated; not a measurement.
{"formula": "La2MgIr3Sn4", "space_group": "P-4m2", "property": "electric field gradients and quadrupole couplings", "method": {"name": "r²SCAN", "program": "dft", "known_error": "These runs use's own PAW data, which differ from the ground state's."}, "notes": ["The gradients are for atoms at rest. Vzz is the tensor's principal value of largest size. A coupling is the size of eQVzz/h, for the isotope's tabulated quadrupole moment Q (Stone, IAEA, INDC(NDS)-0833, 2021). A site's number counts its element's sites in the structure's order.", "Spin–orbit coupling is left out, which can move the gradients at and beside Ir and Sn. In our tests it moved some heavy elements' by next to nothing, and Bi's in Bi₂Se₃ by over half."], "caution": "Some of these results are doubtful; see the notes after them.", "values": {"sites": {"La": {"Vzz_1e21_V_per_m2": 7.93, "asymmetry": 0.21, "isotope": "139La", "quadrupole_coupling_size_MHz": 39.5, "highest_NQR_line_MHz": 8.43}, "Mg": {"Vzz_1e21_V_per_m2": 0.21, "asymmetry": 0.0, "isotope": "25Mg", "quadrupole_coupling_size_MHz": 0.987, "highest_NQR_line_MHz": 0.296}, "Ir1": {"Vzz_1e21_V_per_m2": -4.72, "asymmetry": 0.0, "Vzz_axis": "along c", "isotope": "191Ir", "quadrupole_coupling_size_MHz": 93.1, "highest_NQR_line_MHz": 46.6}, "Ir2": {"Vzz_1e21_V_per_m2": 1.28, "asymmetry": 0.02, "Vzz_axis": "at right angles to c", "isotope": "191Ir", "quadrupole_coupling_size_MHz": 25.3, "highest_NQR_line_MHz": 12.6}, "Sn1": {"Vzz_1e21_V_per_m2": -7.1, "asymmetry": 0.0}, "Sn2": {"Vzz_1e21_V_per_m2": -7.47, "asymmetry": 0.0}, "Sn3": {"Vzz_1e21_V_per_m2": -3.27, "asymmetry": 0.68}}}, "structure": {"cell": {"a": 4.499, "c": 11.241}, "sites": [["La", "2g", 0, 0.5, 0.2607], ["Mg", "1a", 0, 0, 0], ["Ir", "1b", 0.5, 0.5, 0], ["Ir", "2g", 0, 0.5, 0.627], ["Sn", "1c", 0.5, 0.5, 0.5], ["Sn", "1d", 0, 0, 0.5], ["Sn", "2g", 0, 0.5, 0.8589]], "relaxed_in": "r²SCAN", "starting_structure": "a calculated one from the Alexandria database"}, "ground_state": {"method": "r²SCAN", "program": "dft", "energy_above_hull_meV_per_atom": 64, "magnetic_order": "none"}, "notes_on_the_results": {"notes": ["By Löwdin's projections in the DFT code, Ir1's d orbitals hold 8.28 electrons, and dxy + dx²−y² − (dxz + dyz)/2 − dz² is +0.05, with z along the axis of Vzz; Ir2's d orbitals hold 8.24 electrons, and dxy + dx²−y² − (dxz + dyz)/2 − dz² is +0.01, with z along the axis of Vzz. These counts move charge from anions to cations, so they compare only between sites with like neighbours, and to about 0.03 electron. A positive imbalance makes Vzz more positive, but uneven p orbitals, which aren't counted, often outweigh it.", "The gradient at Ir1 and Ir2 is less sure than the known error says.", "At La, Mg, Sn1, Sn2 and Sn3, a coarser mesh of k-points may change the gradient by up to a quarter, or by 0.04 × 10²¹ V/m² where it is small."]}, "run_times": {"this_property": ["r²SCAN single point with electric field gradients (10 atoms, 1,620 k-points): 2.8 min on 4 vCPUs (Intel Xeon).", "r²SCAN single point with electric field gradients on a coarser k-mesh as a check (10 atoms, 784 k-points): 91 s on 4 vCPUs (Intel Xeon).", "r²SCAN single point (10 atoms, 384 k-points): 78 s on 4 vCPUs (Intel Xeon).", "Together these used 23 vCPU-minutes."]}}